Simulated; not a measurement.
{"fragment": "MoI4", "formula": "MoI4", "face": "tetragonal MoSi₂(112)", "about": "Part of a network of reactions for the thermal atomic layer deposition of MoSi2 on itself. The slab was cut from the crystal at rev-vdW-DF2's lattice (a = 3.215, c = 7.867 Å), and is 8.3 Å thick, with its lowest 57% of atoms held and Si outermost. In rev-vdW-DF2 it had the lowest surface energy of 19 endings of 9 low-index faces that aren't polar, each in its smallest cell, at chemical potentials midway between those of the film's equilibria with its two neighbouring solids. In rev-vdW-DF2's tests of this slab with Cl, CO and an adatom, a finer k-mesh than the energies' moved an energy of adsorption by up to 0.02 eV (1.8%), a wider cell (where the site was the same) by 0.03 eV (2.3%), and more held layers by 0.09 eV (7.4%), where the percentages are of those energies' mean size. Its outer atoms shift off their symmetric places, in patterns that lie within 0.02 eV a cell of one another. The film is taken to be this form of the crystal, though it may grow in another, or be amorphous.", "method": "Plane-wave PAW DFT. rev-vdW-DF2 made the structures and vibrations, from starts that learned potentials proposed, and r²SCAN+rVV10, optB88-vdW and RPBE are single points on those structures. optB88-vdW is close kin to rev-vdW-DF2, so their agreement shows little, and RPBE has no dispersion, so it binds large fragments too weakly. A star marks what is adsorbed. Each fragment is alone in its cell on a clean face, where a film that grows is crowded and rough. Energies are electronic, with no zero-point energy unless they say so. The slab is Mo24Si60, with its lowest 48 atoms held, in a cell of 1.24 nm² by 25 Å, with a dipole correction. Its k-mesh is 2×2 shifted for structures and 3×3 for energies, which are extrapolated from a Gaussian smearing of 0.2 eV. Each energy had a search for lower electronic states. rev-vdW-DF2's also tested for a magnet, and the other methods have spin only where it found one. Free molecules and solids were relaxed in rev-vdW-DF2 too, in cells and meshes of their own, and each method has one cutoff for them and the slab. Atoms count as bonded within 1.22 times the sum of their covalent radii plus 0.1 Å, and hollows of different stacking aren't told apart. Wavenumbers are with the slab held still, so by the reduced mass the stretch of a bond to one of its atoms is too low, by up to about half where that atom is much the lighter.", "search": "The learned potential PET-MAD relaxed 112 starts, which were made by bringing the free molecule down onto the face, and as that could put its centre on the slab, 72 more that were docked. It then tried 96 changes to the lowest. Another learned potential relaxed 144 more starts. DFT relaxed 5 of the proposed structures.", "known_errors": ["Against 9 binding energies of H, O and small molecules on Ru, Rh and Ir, derived from measurements, the mean absolute error was 0.33 eV (29% of the mean size) in rev-vdW-DF2, 0.49 (43%) in r²SCAN+rVV10, 0.33 (29%) in optB88-vdW and 0.29 (25%) in RPBE. In rev-vdW-DF2, all of them were too strong. RPBE's error is mostly that of NH₃ and two alkanes, which it binds too weakly or not at all. In rev-vdW-DF2, 7 differences between them of over 0.2 eV (0.61 on average) were 25% off, and 100% had the right sign. So rev-vdW-DF2 missed our pass mark (0.2 eV and 25%, with differences under 50% off and 85% right in sign). Trends between faces are barely tested. No measured case had a halogen, a precursor or a large ligand, or was on Mo or a compound.", "In all 26 whole reactions that were checked against tabulated enthalpies (of metal halides, carbonyls and RuO₄), all four methods put the way from the gaseous precursor to the film too far uphill, by a mean 1.6 to 1.9 eV a molecule (47% to 57% of the mean size). Their spread doesn't show this error, and how it's shared among the steps is unknown.", "A random 75 early fragments were searched again, about three times as hard and from another seed. In rev-vdW-DF2 that found a state over 0.1 eV lower (3% of a mean formation energy) in 6 of them, by at most 0.8 eV. The larger ones among them had had about 50 to 65 starts on PET-MAD, where later ones have 112."], "first_starts_that_became_something_else_on_PET-MAD": {"MoI3* + I*": 18, "MoI2* + 2 I*": 7}, "adsorption_energy_eV": {"reaction": "MoI4(g) → MoI4*", "unpaired_electrons_in_the_gas": 2, "rev-vdW-DF2": -3.43, "r²SCAN+rVV10": -3.49, "optB88-vdW": -3.39, "RPBE": -1.66, "range": "1.83 eV, 61% of their mean size (0.10 eV without RPBE)", "signs": "agree"}, "formation_energy_eV": {"reaction": "Mo(solid) + 4 HI(g) → MoI4* + 2 H2(g)", "rev-vdW-DF2": -4.38, "r²SCAN+rVV10": -4.84, "optB88-vdW": -4.66, "RPBE": -2.79, "range": "2.05 eV, 49% of their mean size (0.46 eV without RPBE)", "signs": "agree"}, "desorption": {"about": "Whole, by detailed balance with an ideal gas, assuming that every collision sticks with no barrier, on 15 sites a nm². It may react sooner. The adsorbate's atoms vibrate harmonically on a rigid slab, with imaginary modes and those under 50 cm⁻¹ raised to that, which understates the entropy of what is loosely bound.", "°C": [200, 300, 400], "rev-vdW-DF2_zero_point_change_on_adsorbing_eV": 0.01, "free_energy_of_adsorption_at_10_Pa_eV": {"rev-vdW-DF2": [-1.97, -1.68, -1.39], "r²SCAN+rVV10": [-2.02, -1.73, -1.44], "optB88-vdW": [-1.92, -1.63, -1.34], "RPBE": [-0.2, 0.1, 0.39]}, "log10_rate_constant_per_s": {"rev-vdW-DF2": [-17.4, -11.3, -6.9], "r²SCAN+rVV10": [-18.0, -11.7, -7.3], "optB88-vdW": [-17.0, -10.9, -6.6], "RPBE": [1.4, 4.3, 6.3], "range": [19.4, 16.0, 13.6], "range_without_RPBE": [1.0, 0.8, 0.7]}}, "in_rev-vdW-DF2": {"bonded": "Mo to 1 Mo and 2 Si; I to 1 Si (×4)", "bonds_to_the_slab_Å": {"Mo1–Si(s)": [2.47, 2.52], "Mo1–Mo(s)": [3.18], "I2–Si(s)": [2.87], "I3–Si(s)": [2.65], "I4–Si(s)": [2.73], "I5–Si(s)": [2.91]}, "own_bonds_Å": {"Mo1–I2": 2.77, "Mo1–I3": 2.9, "Mo1–I4": 2.96, "Mo1–I5": 2.77}, "bader_charge_e": -0.69, "bader_charges_e": {"Mo1": 0.66, "I2": -0.3, "I3": -0.35, "I4": -0.36, "I5": -0.34}, "work_function_eV": {"clean": 4.58, "with_it": 4.78}, "d_band_centre_of_the_bonded_atoms_when_clean_eV": -0.28, "moment_of_the_cell_μB": 1.35, "largest_move_of_a_slab_atom_Å": 0.3, "wavenumbers_cm-1": "23 31 34 40 63 66 71 74 86 92 98 104 164 177 199", "poses_and_their_eV_above_it_on_the_structures_mesh": [["Mo to 1 Mo and 2 Si; I to 1 Si (×4)", 0.0], ["Mo to 1 Mo and 2 Si; I to 1 Si (×4)", 0.03]], "structure_Å": "Mo1 0.00 0.00 1.72; I2 -0.24 2.64 2.52; I3 -0.24 -2.77 2.53; I4 -2.86 -0.09 2.45; I5 2.48 -0.13 2.92; Mo(s) 0.22 -1.33 -1.16; Si(s) -0.73 1.00 -0.42; Si(s) 1.92 0.28 0.10; Si(s) -1.34 3.52 0.02; Si(s) -1.07 -3.11 0.04; Si(s) -4.14 0.07 0.05"}, "doubts": ["Some of these results are doubtful; see the notes after them."], "notes_on_the_results": {"doubts": ["In DFT 2 of its 5 starts didn't stay whole, and the lowest of those became MoI2* + 2 I*, so this minimum may be a high and short-lived one, whose energy is no guide to how strongly the face binds it."]}, "run_times": ["a search for a fragment's poses with the learned potential PET-MAD (89 atoms): 1,385 s on 16 vCPUs (AMD EPYC).", "relaxations with a learned potential, and not DFT (89 atoms): 30 s on one shared H100.", "rev-vdW-DF2 relaxation of a slab, 6 runs (84 to 89 atoms): 23 to 418 s each on 16 vCPUs (AMD EPYC).", "rev-vdW-DF2 single point on a slab, with a search for lower electronic states, 3 runs (84 to 89 atoms): 16 to 370 s each on 16 vCPUs (AMD EPYC).", "r²SCAN+rVV10 single point on a slab, with a search for lower electronic states, 2 runs (84 to 89 atoms): 92 to 546 s each on 16 vCPUs (AMD EPYC).", "optB88-vdW single point on a slab, with a search for lower electronic states, 2 runs (84 to 89 atoms): 29 to 247 s each on 16 vCPUs (AMD EPYC).", "RPBE single point on a slab, with a search for lower electronic states, 2 runs (84 to 89 atoms): 41 to 204 s each on 16 vCPUs (AMD EPYC).", "rev-vdW-DF2 force constants of an adsorbate by finite differences in the DFT code (89 atoms): 661 s on 16 vCPUs (AMD EPYC)."]}